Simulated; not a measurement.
{"formula": "VNi14Ga", "space_group": "P4/mmm", "property": "magnetic ground state among collinear orders", "method": {"name": "r²SCAN", "program": "dft", "known_error": "On metals of V to Ni other than oxides and halides in our tests, it told rightly whether a magnet has a net moment or is an antiferromagnet in 82 of 96, made strong magnets' net moments 14% too large on average, and gave moments to 13 of 22 that have no magnetic order. Its competing phases and elements may have used any of our builds. Put on one zero, their energies agreed within 0.13 meV per atom in nine of ten, but about one magnetic run in fifty ended in another state."}, "notes": ["The moments are spins alone, and a site's is that within a sphere whose radius is about 0.4 of its atom's shortest bond.", "A label such as Ni1 counts that element's sites, in the structure's order.", "Moments that are too large can reverse the polarisation's sign, as they do in iron.", "In our tests r²SCAN made most magnetic metals' net moments too large, a few by over half. A weak moment can be several times too large, and even a large one may not be real."], "caution": "Some of these results are doubtful; see the notes after them.", "structure": {"cell": {"a": 4.962, "c": 6.991}, "sites": [["V", "1a", 0, 0, 0], ["Ni", "1b", 0, 0, 0.5], ["Ni", "1d", 0.5, 0.5, 0.5], ["Ni", "2e", 0, 0.5, 0.5], ["Ni", "2f", 0, 0.5, 0], ["Ni", "8r", 0.2484, 0.2484, 0.2528], ["Ga", "1c", 0.5, 0.5, 0]], "relaxed_in": "r²SCAN", "starting_structure": "a calculated one from the Alexandria database"}, "values": {"magnetic_order": "ferrimagnetic", "kind_of_order_is_decided_in_this_method": true, "net_moment_μB_per_formula_unit": 6.5, "magnetisation_T": 0.44, "site_moments_μB": {"V": -0.67, "Ni1": 0.98, "Ni2": 0.78, "Ni3": 0.74, "Ni4": 0.27, "Ni5": 0.53}, "spin_polarisation_at_fermi_level_percent": -74, "list_of_orders": [{"order": "the ground state's order (spins opposed in all of the Ni5–V pairs at 2.48 Å)", "energy_meV_per_magnetic_atom": 0}, {"order": "no moments", "energy_meV_per_magnetic_atom": 50}]}, "ground_state": {"method": "r²SCAN", "program": "dft", "energy_above_hull_meV_per_atom": 40}, "notes_on_the_results": {"notes": ["By their coarse meshes of k-points, the list's energies can be several meV off.", "The polarisation is averaged over about 0.1 eV, and is negative since it favours the minority spin.", "Spins are parallel out to 2.47 Å, and opposed in all of the Ni5–V pairs at 2.48 Å and in none of the Ni5–Ni5 pairs at 2.50 Å. That leaves out the Ni atoms with smaller moments.", "This is the lowest state found from 78 collinear starts. The list's distances and energies, per magnetic atom, are from rougher runs with fewer k-points, on the structure relaxed from parallel spins. Some spins of a parallel start turned over by themselves, so there is no relaxed parallel state to compare with. The atoms that count as magnetic here are all of the V and 6/7 of the Ni."]}}